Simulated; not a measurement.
{"formula": "Cs2NaAsF6", "space_group": "Fm-3m", "property": "refractive index and optical absorption", "method": {"name": "r²SCAN by independent particles, moved to HSE06's gap, without excitons, local fields, phonons or spin–orbit coupling", "program": "dft", "known_error": "In our tests on 54 crystals with direct gaps over 1.2 eV, it missed the refractive index measured below the gap by 3% on average, while Abbe numbers were about a quarter too high, and absorption near the edge was often only half the measured."}, "notes": ["The onsets rest on HSE06's gap, which is too narrow in such halides, and leave out excitons, which lower a real edge and so take back part of that error. In our tests on five, that gap lay from 1.5 eV under the measured edge of absorption to 0.3 above it.", "The remaining notes are on the crystal's structure and ground state.", "The gap of a halide in r²SCAN is typically 25 to 35% too narrow, by our tests."], "structure": {"cell": {"a": 8.87}, "sites": [["Cs", "8c", 0.25, 0.25, 0.25], ["Na", "4a", 0, 0, 0], ["As", "4b", 0.5, 0.5, 0.5], ["F", "24e", 0.2662, 0, 0]], "relaxed_in": "r²SCAN", "starting_structure": "a calculated one from the Materials Project"}, "values": {"refractive_index_at_long_wavelengths": 1.62, "electronic_permittivity": 2.63, "refractive_index_at_589_nm": 1.64, "abbe_number": 43, "onset_of_direct_absorption_at_1_per_μm_eV": 6.1, "onset_above_band_gap_eV": 0.09, "onset_of_direct_absorption_at_10_per_μm_eV": 6.13, "direct_absorption_at_589_nm_per_μm": 0, "efficiency_of_an_ideal_solar_cell_0.5_μm_thick_by_direct_absorption_percent": 0.0}, "ground_state": {"method": "r²SCAN", "program": "dft", "energy_above_hull_meV_per_atom": 52, "magnetic_order": "none"}, "notes_on_the_results": {"notes": ["Every transition is moved up by 0.97 eV, which makes the least direct gap 6.10 eV, as in HSE06. The band gap in HSE06 is 6.01 eV, and without phonons nothing is absorbed between the two.", "The transition across r²SCAN's least direct gap, at L, is allowed: its Kane energy 2|p|²/m is 1.80 eV, as a mean over polarisations.", "Up to 13 eV, the mean ε₂, smoothed by 0.1 eV, has peaks of 7.0 at 6.7 eV, 4.9 at 10.1 eV and 1.6 at 11.8 eV.", "Spin–orbit coupling, which is left out, narrows the band gap by 0.12 eV, but hardly changes the least direct one."]}, "run_times": {"this_property": ["HSE06 single point with band energies (10 atoms, 3×3×3 k-mesh, bands at 3 k-points): 7 s on 16 vCPUs (AMD EPYC).", "r²SCAN single point with independent-particle optics (10 atoms, 5×5×5 k-mesh, 78 bands, k·p interpolation between the k-points): 15 s on 4 vCPUs (AMD EPYC).", "r²SCAN single point with independent-particle optics (10 atoms, 5×5×5 k-mesh, 1 k-point for the optics, 22 empty bands): 6 s on 4 vCPUs (AMD EPYC).", "Together these used 3.3 vCPU-minutes."]}}